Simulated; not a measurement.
{"formula": "Pb3CdI2Cl6", "space_group": "C2/m", "property": "orbital make-up of the electronic states", "method": {"name": "r²SCAN+rVV10, with Löwdin's projections of the states", "program": "our DFT code", "known_error": "In our tests on 61 crystals, our DFT code and VASP agreed within 0.05 eV on a centre and 1 point on a share nine times in ten, but another choice of orbitals often changes a share by 10 to 60% of itself, and typically moves a centre by 0.1 eV, or by 0.3 for an early metal's d and 0.7 for a metal's p."}, "notes": ["Our DFT code projects the states on free atoms' orbitals, made orthogonal by Löwdin's method, and our own script averages over energy, so counts and shares are approximate.", "A shell's centre is the mean energy of the middle 80% of its filled states, over all its element's atoms, and its marks are the means around their 10% and 90% points. Its count includes its share of the bonds, so a formally empty shell has one too.", "In our tests against measurement (in arXiv:1505.05245 and arXiv:2007.11150), r²SCAN put the d states of Zn and Cd 1.6 to 3.2 eV too high.", "Energies are from the valence-band top, and states are counted down to −17 eV. A shell may have gaps between its marks, so its centre is a mean and needn't be a level. Weight in a distant band can pull a mark far out, and the centre too.", "The shares of the highest filled and the lowest empty state are means over any states that are degenerate with them. Those within 0.3 eV can differ, since a flatter band nearby can outweigh that state.", "The rest of the states lies in shells that aren't named, such as most elements' outer s, or in no orbital, as between the atoms. Most metals' empty p shells aren't projected on, so their neighbours' counts and shares take in part of that weight.", "These states are calculated without spin–orbit coupling, which would split I 5p and Pb 6p.", "The remaining notes are on the crystal's structure and ground state.", "Without spin–orbit coupling, the gap in r²SCAN+rVV10 of a halide of Tl or Pb is typically about 10% too narrow.", "With spin–orbit coupling a gap in r²SCAN+rVV10 is usually too narrow, so it needn't be nearer the real one than the gap without."], "structure": {"cell": {"a": 14.697, "b": 8.111, "c": 6.679, "beta": 95.06}, "sites": [["Pb", "2a", 0, 0, 0], ["Pb", "4f", 0.25, 0.25, 0.5], ["Cd", "2d", 0, 0.5, 0.5], ["I", "4i", 0.1948, 0, 0.8341], ["Cl", "4i", 0.3453, 0, 0.2887], ["Cl", "8j", 0.0696, 0.2579, 0.2795]], "relaxed_in": "r²SCAN+rVV10", "starting_structure": "a calculated one from the Alexandria database"}, "values": {"filled_shells": {"Pb 6s": {"electrons_per_atom": 2.0, "centre_eV": -6.57, "lower_mark_eV": -8.4, "upper_mark_eV": -0.8}, "Pb 6p": {"electrons_per_atom": 1.4, "centre_eV": null, "lower_mark_eV": null, "upper_mark_eV": -1.6}, "Cd 4d": {"electrons_per_atom": 10.0, "centre_eV": -7.55, "lower_mark_eV": -7.7, "upper_mark_eV": -7.1}, "I 5p": {"electrons_per_atom": 5.2, "centre_eV": -1.24, "lower_mark_eV": -3.2, "upper_mark_eV": -0.3}, "Cl 3p": {"electrons_per_atom": 5.5, "centre_eV": -2.3, "lower_mark_eV": -4.0, "upper_mark_eV": -1.2}}, "shares_within_0.3_eV_of_the_valence_band_top_percent": {"I 5p": 63, "Cl 3p": 20, "Pb 6s": 16, "Pb 6p": 1, "the rest": 1}, "shares_within_0.3_eV_of_the_conduction_band_bottom_percent": {"Pb 6p": 65, "Cl 3p": 12, "I 5p": 5, "the rest": 18}, "shares_of_the_highest_filled_state_percent": {"I 5p": 60, "Cl 3p": 20, "Pb 6s": 19, "the rest": 1}, "shares_of_the_lowest_empty_state_percent": {"Pb 6p": 70, "Cl 3p": 14, "I 5p": 4, "the rest": 13}}, "ground_state": {"method": "r²SCAN+rVV10", "program": "our DFT code", "energy_above_hull_meV_per_atom": 90, "magnetic_order": "none"}, "notes_on_the_results": {"notes": ["Part of Pb 6p lies far down, among the s bands, which pull its lower mark down to −13.7 eV, and can pull its centre too, which comes out at −4.14 eV, so neither is given as a value."]}, "run_times": {"this_property": ["Our DFT code, r²SCAN+rVV10 single point with density of states (12 atoms, 4×4×4 k-mesh, 576-point k-mesh for the density of states): 46 s on 16 vCPUs (Intel Xeon)."]}}